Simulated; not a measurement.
{"formula": "Ba2HoInS5", "space_group": "Cmc2_1", "property": "band gap", "method": {"name": "HSE06, without phonons or spin–orbit coupling", "program": "our DFT code", "known_error": "In our tests on six semiconductors with 4f electrons in the core, HSE06's gap was narrower than the measured one, mostly an edge of absorption, by 0.35 eV on average and by up to 0.6."}, "notes": ["Real 4f levels can lie within the gap, and absorb light below it.", "The gap with spin–orbit coupling isn't calculated, since our PAW files with 4f electrons in the core are only scalar-relativistic.", "Spin–orbit coupling, which is left out, may narrow this gap.", "The remaining notes are on the crystal's structure and ground state.", "Ho is calculated as trivalent, with its 4f electrons held in the core, so their moment and levels are left out. Its PAW file is pslibrary's, regenerated with an added f projector that was set by agreement with VASP."], "values": {"band_gap_eV": 2.73, "gap_type": "direct", "valence_top_at": "Γ", "conduction_bottom_at": "Γ", "least_direct_gap_eV": 2.73, "band_gap_with_spin_orbit_eV": null}, "structure": {"cell": {"a": 4.106, "b": 17.964, "c": 12.869}, "sites": [["Ba", "4a", 0, 0.1154, 0], ["Ba", "4a", 0, 0.1345, 0.3708], ["Ho", "4a", 0, 0.2122, 0.6646], ["In", "4a", 0, 0.451, 0.2408], ["S", "4a", 0, 0.0516, 0.6314], ["S", "4a", 0, 0.2894, 0.0281], ["S", "4a", 0, 0.3148, 0.3082], ["S", "4a", 0, 0.3571, 0.6822], ["S", "4a", 0, 0.4946, 0.9111]], "relaxed_in": "r²SCAN+rVV10", "starting_structure": "a calculated one from the Alexandria database"}, "ground_state": {"method": "r²SCAN+rVV10", "program": "our DFT code", "energy_above_hull_meV_per_atom": 5, "band_gap_eV": 2.16, "magnetic_order_without_4f_moments": "none"}, "run_times": {"this_property": ["Our DFT code, HSE06 single point with band energies (18 atoms, 20 k-points, bands at 3 k-points): 2.2 min on 16 vCPUs (AMD EPYC)."]}}